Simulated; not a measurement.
{"subject": "Segregation of Hf to the coincidence interface of Cu(111) with Ru(0001)", "series": ["Guests at the coincidence interface of Cu(111) with Ru(0001), in which the guest changes", "Hf at the interfaces of Cu (fcc), in which the other material or the faces that meet changes"], "method": "Plane-wave PAW r²SCAN, at a cutoff of 450 eV, with no spin–orbit coupling, zero-point energy or entropy. The periodic cell has 139 sites and one guest for every 0.72 nm² of the interface, 9.1 Å from its images. Its size is fixed, and its second interface, whose atoms are held, is 14.7 Å away across the Cu. The learned potential PET-MAD proposed forms at the interface from 25 starts. r²SCAN relaxed 7 of those forms, mostly the likeliest to be lowest. The perfect crystal, in a cell of 108 sites, was searched likewise. The starts had the guest both on sites and in holes, and an atom that it replaces goes to the perfect crystal. A guest beside a vacancy wasn't tried, and a large one may lie lower there. Nor was it tried on the sites of the Ru or inside that, where it may lie lower. Relaxations ran to 0.015 eV/Å, looser than the program's default, on 6 k-points with a Gaussian smearing of 0.25 eV. Each energy is a single point on 35 k-points, at a smearing of 0.15 eV, with a search for lower electronic states, extrapolated to no smearing. In those the program solves a few k-points and interpolates to the rest, which isn't its default, and the search's trials take a coarser mesh. The other cells' meshes are about as dense. The other methods are such single points on r²SCAN's lowest structures, scaled to their own volume of Cu: PBEsol (360 eV, lengths × 0.9964) and RPBE (360 eV, lengths × 1.0269). Neighbours are an element's atoms up to 1.25 times as far as its nearest. A segregation energy is a form's energy less that of the guest's lowest form in the perfect crystal, so a negative one means that the interface binds it. Whether the guest would dissolve or precipitate isn't tested.", "known_errors": "In our tests on 6 cases at interfaces, twice the area moved the lowest segregation energy by 0.04 eV on average (8% of the mean size, and at most 0.11 eV), and the change in the work of separation by 0.07 eV on average (8% of the mean size, and at most 0.18 eV). Harder searches on other potentials found a form over 0.05 eV lower, in the bulk or at the interface, in none of 20 random cases, and on the faces in 4 of 20. None of those tests had a compound wire or SiO2. ", "lab_check": "Too few measurements could be compared to pass or fail our segregation energies at interfaces. Against the only one, a loosely measured enthalpy at Al's interface with Al₂O₃, r²SCAN bound the guest too weakly, by 57% of the measured size.", "clean_interface": {"method": "r²SCAN", "surface_cells_of_wire_and_partner": [13, 12], "angle_between_their_shortest_lattice_vectors_deg": 16.1, "wire_strain_percent": 0, "partner_principal_strains_percent": [-2.7, -2.7], "wire_thickness_A": 14.7, "partner_thickness_A": 8.7, "wire_atoms_in_a_full_layer": 13, "wire_atoms_added_at_the_interface": 0, "wires_outer_layers": [{"atoms": 13, "spacing_from_the_partners_first_layer_A": 2.29}], "pairs_across_the_interface": {"Cu-Ru": {"shortest_A": 2.47, "within_3.34_A": {"pairs_per_nm2": 58.4, "mean_A": 2.85}}}, "work_of_separation_J_m2": 3.27, "work_of_parting_one_layer_within_the_wire_J_m2": 3.22, "found_by": "learned potentials' searches over translations and the number of the wire's atoms, with the lowest forms relaxed in r²SCAN. The orientation and termination were chosen, and the interface was kept sharp."}, "in_the_perfect_crystal": [{"form": "in place of Cu", "r²SCAN": {"site_without_the_guest": {"neighbours": "12 Cu at a mean 2.53 Å", "Voronoi_volume_A3": 11.4}, "guest_to_neighbours_A": {"Cu": [2.62, 2.62, 2.62, 2.62, 2.62, 2.62, 2.62, 2.62, 2.62, 2.62, 2.62, 2.62]}, "guest_Voronoi_volume_A3": 12.7, "largest_move_of_the_host_A": 0.09, "guest_Bader_charge_e": 1.55}}], "at_the_interface": [{"form": "in place of Cu, 1.2 Å from the plane (the roomiest site)", "such_places_per_nm2": 4.17, "r²SCAN": {"site_without_the_guest": {"neighbours": "9 Cu at a mean 2.52 Å and 1 Ru at a mean 2.47 Å", "Voronoi_volume_A3": 12.2}, "guest_off_that_site_A": 0.32, "guest_to_neighbours_A": {"Ru": [2.42], "Cu": [2.63, 2.63, 2.64, 2.65, 2.65, 2.66, 2.68, 2.7, 2.71]}, "guest_Voronoi_volume_A3": 14.0, "largest_move_of_the_host_A": 0.32, "guest_Bader_charge_e": 1.57, "segregation_energy_eV": -0.99}}, {"form": "in place of Cu, 1.1 Å from the plane", "such_places_per_nm2": 4.17, "r²SCAN": {"site_without_the_guest": {"neighbours": "9 Cu at a mean 2.54 Å and 3 Ru at a mean 2.73 Å", "Voronoi_volume_A3": 12.2}, "guest_to_neighbours_A": {"Cu": [2.54, 2.62, 2.64, 2.65, 2.67, 2.68, 2.68, 2.72, 2.73], "Ru": [2.57, 2.72, 2.8]}, "guest_Voronoi_volume_A3": 13.4, "largest_move_of_the_host_A": 0.2, "guest_Bader_charge_e": 1.55, "segregation_energy_eV": -0.87}}, {"form": "in place of Cu, 1.1 Å from the plane", "such_places_per_nm2": 4.17, "r²SCAN": {"site_without_the_guest": {"neighbours": "9 Cu at a mean 2.53 Å and 3 Ru at a mean 2.80 Å", "Voronoi_volume_A3": 12.2}, "guest_to_neighbours_A": {"Ru": [2.47, 2.92], "Cu": [2.58, 2.59, 2.63, 2.66, 2.66, 2.67, 2.67, 2.69, 2.72]}, "guest_Voronoi_volume_A3": 13.6, "largest_move_of_the_host_A": 0.42, "guest_Bader_charge_e": 1.56, "segregation_energy_eV": -0.79}}, {"form": "in place of Cu, 1.1 Å from the plane", "such_places_per_nm2": 4.17, "r²SCAN": {"site_without_the_guest": {"neighbours": "9 Cu at a mean 2.54 Å and 3 Ru at a mean 2.81 Å", "Voronoi_volume_A3": 12.2}, "guest_to_neighbours_A": {"Ru": [2.54, 2.69, 3.11], "Cu": [2.55, 2.56, 2.6, 2.66, 2.67, 2.69, 2.7, 2.7, 2.72]}, "guest_Voronoi_volume_A3": 13.4, "largest_move_of_the_host_A": 0.26, "guest_Bader_charge_e": 1.55, "segregation_energy_eV": -0.77}}, {"form": "in place of Cu, 1.1 Å from the plane", "such_places_per_nm2": 1.39, "r²SCAN": {"site_without_the_guest": {"neighbours": "9 Cu at a mean 2.54 Å and 3 Ru at a mean 2.68 Å", "Voronoi_volume_A3": 12.0}, "guest_to_neighbours_A": {"Cu": [2.58, 2.59, 2.59, 2.66, 2.67, 2.67, 2.68, 2.68, 2.68], "Ru": [2.67, 2.69, 2.69]}, "guest_Voronoi_volume_A3": 13.2, "largest_move_of_the_host_A": 0.15, "guest_Bader_charge_e": 1.54, "segregation_energy_eV": -0.67}}, {"form": "in place of Cu, 3.2 Å from the plane", "such_places_per_nm2": 4.17, "r²SCAN": {"site_without_the_guest": {"neighbours": "12 Cu at a mean 2.54 Å", "Voronoi_volume_A3": 11.5}, "guest_to_neighbours_A": {"Cu": [2.58, 2.6, 2.61, 2.61, 2.61, 2.62, 2.63, 2.64, 2.64, 2.65, 2.65, 2.66]}, "guest_Voronoi_volume_A3": 12.8, "largest_move_of_the_host_A": 0.14, "guest_Bader_charge_e": 1.55, "segregation_energy_eV": -0.21}}, {"form": "in place of Cu, 3.3 Å from the plane (the tightest site)", "such_places_per_nm2": 1.39, "r²SCAN": {"site_without_the_guest": {"neighbours": "12 Cu at a mean 2.52 Å", "Voronoi_volume_A3": 11.3}, "guest_to_neighbours_A": {"Cu": [2.6, 2.61, 2.61, 2.61, 2.61, 2.61, 2.61, 2.62, 2.62, 2.63, 2.63, 2.63]}, "guest_Voronoi_volume_A3": 12.6, "largest_move_of_the_host_A": 0.14, "guest_Bader_charge_e": 1.55, "segregation_energy_eV": -0.02}}], "lowest_form": {"segregation_energy_eV": {"r²SCAN": -0.99, "PBEsol": -0.91, "RPBE": -0.91}, "agreement": "The methods agree on the sign. In r²SCAN, PBEsol and RPBE the interface binds the guest. They span 0.08 eV, or 8% of the largest."}, "cohesion": {"method": "The cell is parted between its two materials by 13 Å of vacuum, with a dipole correction, and relaxed. The change in the work of separation is the guest's energy on the faces less that in its lowest form at the interface (Rice and Wang's measure), so a positive one strengthens it and a negative one embrittles it. This is ideal brittle parting, with no plasticity, and it matters only as far as the guest gathers there. r²SCAN relaxed 4 of the potential's forms on the faces. The two materials stay joined at the cell's second interface.", "lab_check": "This sort missed its lab check, of the sign of a guest's effect on adhesion. With the guest in the lowest form that counted on either face, r²SCAN (in some cases r²SCAN+rVV10) had the right sign in 12 of 13 cases where it lowers a measured adhesion, and in 6 of 11 where it raises one (3 of 11 before we found values on oxides' faces unsound, and stopped counting them). With the guest kept on the wire's face those were 9 of 13 and 9 of 11. Most of the measurements are loose, and a bare face can be far more reactive than a real one.", "doubts": ["Some of these results are doubtful; see the notes after them."], "with_the_guest_on_the_face_of_the_wire": {"form": "in place of Cu, 1.8 Å beneath the outermost plane of the face of Cu", "r²SCAN": {"site_without_the_guest": {"neighbours": "12 Cu at a mean 2.52 Å", "Voronoi_volume_A3": 11.4}, "guest_to_neighbours_A": {"Cu": [2.59, 2.59, 2.6, 2.61, 2.61, 2.61, 2.61, 2.61, 2.61, 2.72, 2.72, 2.72]}, "guest_Voronoi_volume_A3": 12.9, "largest_move_of_the_host_A": 0.3, "guest_Bader_charge_e": 1.57, "change_in_work_function_eV": -0.04, "segregation_energy_eV": -0.25}, "change_in_work_of_separation_eV_per_guest": {"r²SCAN": 0.74, "PBEsol": 0.67, "RPBE": 0.68}, "at_this_coverage": {"r²SCAN": {"J_m2": 0.16, "percent_of_the_clean_work": 5.0}}, "agreement": "The methods agree on the sign. In r²SCAN, PBEsol and RPBE it raises the work of this parting, which isn't the easiest. They span 0.07 eV, or 9% of the largest."}, "with_the_guest_on_the_face_of_the_other_material": {"form": "added, 1.9 Å beyond the outermost plane of the face of Ru", "r²SCAN": {"guest_to_neighbours_A": {"Ru": [2.47, 2.48, 2.48]}, "largest_move_of_the_host_A": 0.11, "guest_Bader_charge_e": 1.16, "change_in_work_function_eV": -1.44, "segregation_energy_eV": -0.72}, "change_in_work_of_separation_eV_per_guest": {"r²SCAN": 0.27, "PBEsol": 0.3, "RPBE": 0.34}, "at_this_coverage": {"r²SCAN": {"J_m2": 0.06, "percent_of_the_clean_work": 1.8}}, "agreement": "The methods agree on the sign. In r²SCAN, PBEsol and RPBE it raises the work of separation of the interface. They span 0.07 eV, or 21% of the largest."}, "notes_on_the_results": {"doubts": ["The clean Cu parts more easily within itself, so this isn't where the joint would break, and its own atoms may also gain by staying on the other face."]}}, "structure": {"about": "The lowest form at the interface, relaxed in r²SCAN, in Å, from the guest outwards. The interface is normal to z.", "cell": [[8.849, 2.189, 0.0], [-6.32, 6.568, 0.0], [0.0, 0.0, 23.36]], "atoms": "Hf 0.00 0.00 0.00; Ru -0.15 0.24 2.40; Cu 1.42 -2.21 -0.13; Cu -1.25 -2.31 -0.11; Cu 2.63 0.20 -0.17; Cu -1.44 2.22 -0.17; Cu -2.65 -0.06 -0.14; Cu 1.17 2.38 -0.21; Cu 0.01 -1.50 -2.23; Cu -1.31 0.75 -2.24; Cu 1.28 0.78 -2.25; Ru 0.44 -2.33 2.18; Ru 2.35 -0.56 2.18; Ru -2.06 -1.55 2.17; Ru 1.78 2.01 2.18; Ru -2.65 0.98 2.16; Ru -0.72 2.78 2.18; Cu 2.52 -1.40 -2.18; Cu -2.50 -1.46 -2.17; Cu -0.07 2.93 -2.21; Cu 3.78 -2.07 -0.07; Cu -3.81 2.17 -0.06; Cu 1.25 -3.65 -2.17; Cu -3.80 0.76 -2.18; Cu 2.53 2.94 -2.20; Cu -1.29 -3.69 -2.17; Cu 3.84 0.78 -2.20; Cu -1.25 -0.74 -4.26; Cu -2.59 2.98 -2.18; Cu 1.27 -0.74 -4.27; Cu 0.00 1.45 -4.28; Ru 0.92 -0.89 4.36; Ru -1.65 -0.14 4.38; Ru 0.28 1.72 4.37; Ru 3.01 -3.08 2.18; Ru -1.39 -4.15 2.18; Cu 5.08 0.04 -0.05; Ru -4.57 -0.89 2.18; Cu -5.15 0.13 -0.08; Ru -1.01 -2.69 4.31; Cu -0.01 -2.96 -4.26; Cu -2.54 1.48 -4.27; Cu 2.56 1.46 -4.28; Ru 2.81 0.95 4.29; Ru -2.25 2.43 4.31; Ru 4.91 -1.25 2.20; Cu 5.04 -1.43 -2.16; Ru 1.54 -3.42 4.31; Cu -3.76 -0.73 -4.24; Cu 1.26 3.62 -4.25; Cu 2.51 -2.91 -4.25; Cu -2.52 -2.94 -4.23; Cu 3.80 -0.73 -4.24; Cu -1.28 3.65 -4.25; Ru 3.44 -1.60 4.32; Ru -5.19 1.67 2.18; Ru -3.52 -1.96 4.33; Ru -4.15 0.59 4.30; Cu 0.01 -0.03 -6.32; Ru -0.15 0.24 6.47; Cu 6.20 -2.19 -0.05; Cu -6.32 2.27 -0.07; Cu -5.05 1.45 -4.25; Cu -2.51 -0.02 -6.31; Cu 1.28 2.15 -6.32; Cu -1.25 2.17 -6.32; Cu -1.25 -2.23 -6.30; Cu 2.54 -0.04 -6.31; Cu 1.27 -2.23 -6.31; Ru 2.38 -0.48 6.46; Ru 0.48 -2.33 6.48; Ru -2.04 -1.60 6.50; Ru 1.75 2.06 6.46; Ru -2.68 0.98 6.49; Ru -0.79 2.80 6.49; Cu -3.79 2.16 -6.32; Cu 3.79 -2.22 -6.30; Ru 5.96 -2.32 4.32; Ru 3.00 -3.04 6.47; Ru -1.42 -4.15 6.49; Ru -4.58 -0.85 6.47; Ru -6.68 1.33 4.30; Cu -5.02 -0.04 -6.32; Cu 5.07 -0.03 -6.29; Ru 4.90 -1.21 6.49; Ru -5.21 1.69 6.47; Cu -1.24 0.69 -8.37; Cu 1.29 0.67 -8.37; Cu 0.01 -1.52 -8.36; Ru 0.92 -0.86 8.58; Ru -1.60 -0.13 8.59; Ru 0.23 1.69 8.58; Cu 0.03 2.86 -8.36; Cu -2.50 -1.51 -8.34; Cu 2.53 -1.53 -8.37; Ru -0.98 -2.71 8.58; Ru 2.79 1.01 8.58; Cu -6.30 2.14 -6.31; Cu 6.33 -2.22 -6.29; Cu 2.57 2.84 -8.37; Cu -2.51 2.87 -8.38; Cu -3.76 0.67 -8.38; Cu 3.82 0.66 -8.36; Cu -1.23 -3.72 -8.34; Ru -2.29 2.45 8.60; Cu 1.28 -3.72 -8.38; Ru 3.41 -1.54 8.59; Ru 1.52 -3.43 8.60; Ru -3.51 -1.90 8.58; Ru -4.14 0.63 8.60; Cu 5.07 -1.52 -8.34; Cu -1.25 -0.77 -10.40; Cu 0.06 1.39 -10.44; Cu 1.27 -0.81 -10.44; Ru 5.90 -2.31 8.58; Cu 0.03 -2.99 -10.41; Cu 2.57 1.34 -10.44; Cu -0.01 -0.07 10.84; Cu -2.49 1.40 -10.46; Ru -6.72 1.32 8.59; Cu -2.49 -3.01 -10.35; Cu -1.21 3.56 -10.41; Cu 1.35 3.55 -10.39; Cu 3.79 -0.86 -10.40; Cu -3.77 -0.83 -10.41; Cu -1.15 2.06 10.85; Cu 1.39 2.09 10.84; Cu 2.56 -0.19 10.84; Cu 1.29 -2.24 10.85; Cu 2.54 -3.01 -10.45; Cu -2.61 -0.12 10.88; Cu -1.29 -2.20 10.97; Cu -3.74 2.07 10.82; Cu -5.00 1.36 -10.45; Cu 3.92 -2.42 10.88; Cu -5.05 -0.17 10.85; Cu 5.05 -0.24 10.97; Cu -6.21 2.19 10.88; Cu 6.51 -2.29 10.97"}, "run_times": ["relaxations with the learned potential PET-MAD, which propose the guest's sites, 3 runs (108 to 139 atoms): 149 to 307 s each on 16 vCPUs (AMD EPYC, Intel Xeon).", "r²SCAN relaxation, 14 runs (108 to 139 atoms): 95 to 1,180 s each on 8 vCPUs (AMD EPYC, Intel Xeon).", "r²SCAN single point, with a search for lower electronic states, in the DFT code, 10 runs (108 to 139 atoms): 354 to 3,170 s each on 16 vCPUs (AMD EPYC, AMD EPYC 9755, Intel Xeon).", "PBEsol stresses of the perfect crystal, for its lattice, in the DFT code (1 atoms): 4 s on 16 vCPUs (AMD EPYC).", "PBEsol single point, with a search for lower electronic states, in the DFT code, 2 runs (108 atoms): 319 to 336 s each on 8 vCPUs (AMD EPYC).", "RPBE stresses of the perfect crystal, for its lattice, in the DFT code (1 atoms): 5 s on 16 vCPUs (AMD EPYC).", "RPBE single point, with a search for lower electronic states, in the DFT code, 2 runs (108 atoms): 373 to 466 s each on 8 vCPUs (AMD EPYC).", "PBEsol single point, with a search for lower electronic states, in the DFT code, 5 runs (139 to 140 atoms): 25 to 42 s each on one H100.", "RPBE single point, with a search for lower electronic states, in the DFT code, 4 runs (139 to 140 atoms): 27 to 38 s each on one H100.", "RPBE single point, with a search for lower electronic states, in the DFT code, 2 runs (139 atoms): 28 to 43 s each on one H200.", "r²SCAN relaxation, 5 runs (139 to 140 atoms): 13 to 19 s each on one H100.", "r²SCAN single point, with a search for lower electronic states, in the DFT code, 4 runs (139 to 140 atoms): 81 to 94 s each on one H100.", "PBEsol single point, with a search for lower electronic states, in the DFT code (139 atoms): 40 s on one H200."]}